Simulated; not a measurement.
{"material": "amorphous SiO₂/largely crystalline HfO₂ with an oxide layer of 50% Gd and 50% Ta", "family": "dipole layers between amorphous silica and largely crystalline hafnia", "design": {"dopant": "Gd", "codopant": "Ta", "share": 50}, "added_cations_1e14_per_cm2": {"Gd": 3.63, "Ta": 3.63}, "method": "Learned potentials made this structure. NEP89 quenched the two films, and PET-MAD relaxed them, and then, with every mass set to 25 u, melted the middle of the stack at 5000 K, held it at 3200 K for 4.5 ps, cooled it to 1400 K in 9 ps and then to 100 K, and relaxed it. r²SCAN in VASP at 420 eV (PAW, Γ point, dipole correction) then relaxed it for up to 12 steps, towards 0.12 eV/Å. Atoms tagged 0 stayed where the potentials put them, and those tagged 2 moved as one body. A threshold shift is the vacuum step of a blank, which is the same stack with a layer of HfO₂, less this stack's. The learned potential is poor for open 4f shells, so it melted Y in place of Gd, and only the DFT relaxation tells the two apart. There Gd is trivalent, with its 4f electrons held in the core, so their levels are left out of the gap. Our DFT code has no PAW file of Eu, Gd or Yb with 4f in the core, so VASP calculated these cells. The undoped ones are our DFT code's.", "check_against_measurements": "This method missed its check: for six elements, differences between mean shifts were 0.32 V off, where 0.25 was allowed and predicting no change gives 0.44. That supports a large change's direction, and not its size. The other quantities are unchecked. Measured with Gd alone, in other stacks: about −0.35 V from a cap of unknown dose, though +0.11 V without the gate's silicon overlayer (Caraveo-Frescas et al., Applied Physics Letters, 2012).", "limits": "There is no silicon channel, gate metal or fixed charge, and the layer was put at the interface by hand. The potentials have no explicit long-range electrostatics. PET-MAD's energies favour large dipoles more than r²SCAN's do, so it probably exaggerates differences between layers. The slab's free faces can set its gap. The melt's height is fixed by an assumed volume for each oxide, which the added thickness mostly repeats.", "note": "This is one small glass. Its step scatters from glass to glass by 0.6 to 1.2 V, depending on the layer, so only the mean of many is a prediction. A state's shares are of its weight inside VASP's PAW spheres, and another division would give other shares.", "zero_of_the_shifts": "The blank only adds HfO₂ to HfO₂, which should shift nothing, yet its vacuum step lies 0.26 ± 0.05 V from that of the stack with no layer, for an unknown cause. So the zero of these shifts is unsure by about that much, and those from the blank were mostly more negative than the measured ones. This layer's mean shift is negative from the blank and positive from the stack with no layer, so the calculation doesn't show which way it moves a threshold.", "threshold_shift_of_all_cells_V": {"mean": -0.164, "standard_error": 0.07, "cells": 128, "mean_from_the_stack_with_no_layer": 0.1}, "r2SCAN": {"vacuum_step_hafnia_less_silica_eV": -0.978, "slab_gap_eV": 4.078, "highest_filled_state_shares": {"O": 0.92, "Si": 0.0, "Hf": 0.08, "Gd": 0.0, "Ta": 0.0}, "lowest_empty_state_shares": {"O": 0.15, "Si": 0.0, "Hf": 0.09, "Gd": 0.03, "Ta": 0.73}, "threshold_shift_V": -0.64, "largest_force_left_eV_per_angstrom": 0.075, "dopants": {"Gd": {"effective_coordination_number": 5.63, "oxygen_bond_angstrom": 2.315, "share_of_its_oxygens_on_Si": 0.39, "share_of_its_oxygens_on_Hf": 0.57}, "Ta": {"effective_coordination_number": 5.0, "oxygen_bond_angstrom": 1.946, "share_of_its_oxygens_on_Si": 0.37, "share_of_its_oxygens_on_Hf": 0.42}}, "Si_O_Si_bridges": 42, "oxygens_on_one_Si": 12, "O_O_bonds": 0}, "structure_from_the_learned_potentials": {"cell_angstrom": [10.5, 10.5, 30.0], "elements": "O O O O O O Si Si O Si Si O Si Si O O O Si O O O O O Si O Si O O O O O O Si O O Si Si Si O Si O O O O Si O O O Si O O Si Si Si O Si O O O Si O Si O O O Si O O O Si O O O Hf O Hf O O Hf O O O O O Hf Hf O O O O O O Hf O Hf O O O O Hf O O O O O O Hf Hf Hf Hf O O Hf O O O Hf Hf O O O Hf O O O Hf Hf Hf O Hf O O O Hf Hf O O Hf O O O O O Hf O O O Gd O O Ta O Ta O O Gd Gd O Gd O O O O Ta O O O Ta", "tags": "010010110101110000001111100001100101110110010101000011100010001111111111211221122212122212112112111122211112121122222122212122222121121112112111111111111111111111111111", "positions_angstrom": [[6.141, 8.973, 7.581], [0.385, 4.269, 13.385], [9.391, 1.949, 9.341], [10.166, 5.298, 6.535], [1.136, 7.748, 10.06], [6.963, 2.756, 8.693], [8.349, 3.215, 9.467], [2.371, 9.683, 12.572], [1.742, 6.793, 5.763], [4.749, 8.871, 10.749], [8.683, 5.002, 7.141], [8.967, 0.494, 11.397], [0.453, 4.431, 15.028], [10.368, 9.89, 15.211], [5.403, 3.307, 6.736], [3.148, 7.397, 7.94], [1.824, 9.548, 8.264], [3.17, 6.574, 6.535], [3.683, 3.306, 8.713], [4.172, 9.455, 9.33], [6.098, 9.38, 11.388], [10.087, 0.087, 13.764], [10.255, 6.159, 11.585], [2.965, 3.793, 10.174], [5.201, 7.26, 10.577], [0.199, 6.823, 6.285], [8.494, 9.266, 6.857], [4.538, 7.1, 5.807], [6.724, 8.22, 5.286], [3.728, 2.799, 11.173], [2.804, 2.369, 13.633], [7.877, 6.436, 6.92], [0.592, 8.653, 8.851], [1.423, 3.955, 10.827], [10.077, 9.801, 9.334], [9.036, 0.421, 9.804], [0.97, 7.312, 11.599], [6.186, 1.599, 13.594], [7.638, 0.006, 9.095], [7.085, 4.314, 12.044], [6.107, 8.9, 14.41], [3.407, 5.007, 6.787], [8.854, 4.558, 8.714], [1.995, 6.198, 12.264], [5.357, 8.448, 6.224], [3.664, 7.639, 15.909], [4.016, 9.436, 6.566], [5.817, 2.006, 15.112], [8.147, 7.855, 6.075], [7.968, 3.675, 6.456], [6.979, 1.038, 6.748], [7.304, 10.127, 7.569], [3.468, 1.714, 12.31], [4.977, 5.738, 10.137], [7.509, 0.674, 13.547], [4.506, 4.257, 7.702], [0.11, 7.644, 7.687], [5.345, 5.358, 8.616], [6.637, 3.109, 13.071], [3.329, 9.028, 8.014], [9.567, 7.525, 5.307], [6.842, 2.643, 7.084], [8.149, 3.627, 11.026], [8.527, 8.764, 12.826], [3.6, 8.806, 11.943], [8.744, 10.336, 12.842], [3.44, 5.328, 10.295], [2.384, 10.271, 14.102], [5.874, 4.855, 11.134], [0.882, 4.989, 12.016], [1.068, 8.714, 12.415], [0.625, 0.546, 16.102], [10.33, 3.549, 24.712], [3.228, 9.328, 19.363], [1.202, 10.046, 19.858], [10.328, 10.239, 23.187], [5.079, 9.121, 22.9], [6.912, 5.176, 20.848], [5.103, 6.731, 20.578], [5.078, 6.399, 22.701], [5.079, 3.869, 22.891], [6.827, 3.55, 24.71], [3.372, 0.056, 21.06], [8.578, 9.124, 22.894], [4.99, 1.321, 20.594], [6.828, 4.988, 23.181], [10.331, 6.355, 24.652], [10.326, 1.106, 24.664], [5.636, 2.794, 19.412], [1.578, 9.119, 22.895], [7.011, 5.433, 17.148], [0.259, 6.973, 17.609], [1.578, 7.647, 24.284], [4.616, 0.378, 18.782], [3.467, 4.208, 18.978], [8.58, 3.874, 22.898], [8.486, 2.72, 19.188], [0.702, 8.511, 15.382], [2.966, 7.717, 20.572], [5.301, 1.712, 17.167], [5.086, 1.148, 22.703], [8.579, 6.402, 22.698], [3.326, 8.795, 24.714], [6.542, 0.111, 20.926], [6.058, 7.943, 17.064], [9.108, 10.218, 18.825], [7.032, 4.093, 18.799], [1.579, 2.4, 24.289], [8.535, 6.574, 20.542], [5.078, 7.648, 24.287], [6.908, 7.732, 20.794], [2.47, 0.572, 11.707], [10.331, 4.986, 23.181], [3.329, 6.352, 24.656], [1.583, 6.396, 22.698], [10.327, 8.796, 24.711], [3.328, 10.233, 23.186], [10.466, 8.765, 18.802], [6.828, 6.356, 24.655], [6.829, 8.797, 24.713], [8.58, 1.154, 22.703], [1.518, 1.424, 20.496], [1.58, 3.867, 22.894], [10.24, 5.244, 21.13], [3.33, 3.547, 24.711], [3.33, 4.985, 23.181], [8.578, 7.652, 24.283], [5.08, 2.402, 24.285], [3.331, 1.105, 24.656], [10.193, 3.651, 19.704], [1.575, 1.147, 22.706], [10.462, 7.65, 20.445], [3.466, 5.252, 20.97], [6.829, 10.239, 23.188], [8.908, 6.294, 17.093], [0.075, 2.526, 21.223], [5.17, 5.53, 18.867], [8.579, 2.401, 24.29], [1.968, 8.712, 17.878], [0.587, 2.121, 18.713], [6.833, 1.107, 24.663], [1.486, 4.747, 19.287], [8.506, 7.718, 18.658], [1.561, 6.28, 20.642], [8.863, 5.214, 18.959], [6.722, 0.033, 17.116], [7.099, 2.846, 17.088], [6.92, 4.192, 15.222], [5.158, 5.443, 15.377], [4.189, 3.381, 17.359], [2.153, 1.418, 15.176], [3.067, 6.009, 17.624], [4.879, 6.409, 16.894], [8.244, 7.464, 15.656], [1.143, 3.07, 15.594], [6.756, 7.733, 12.674], [9.17, 1.364, 17.551], [9.461, 4.679, 15.748], [6.901, 9.358, 19.19], [4.92, 1.104, 12.732], [1.336, 5.752, 15.393], [3.143, 2.543, 20.169], [3.514, 1.093, 16.293], [7.119, 9.007, 15.894], [7.423, 5.478, 13.106], [4.932, 8.261, 19.269], [8.926, 9.946, 15.972], [1.874, 7.293, 16.398]]}, "structure_after_r2SCAN": {"cell_angstrom": [10.5, 10.5, 30.0], "elements": "O O O O O O Si Si O Si Si O Si Si O O O Si O O O O O Si O Si O O O O O O Si O O Si Si Si O Si O O O O Si O O O Si O O Si Si Si O Si O O O Si O Si O O O Si O O O Si O O O Hf O Hf O O Hf O O O O O Hf Hf O O O O O O Hf O Hf O O O O Hf O O O O O O Hf Hf Hf Hf O O Hf O O O Hf Hf O O O Hf O O O Hf Hf Hf O Hf O O O Hf Hf O O Hf O O O O O Hf O O O Gd O O Ta O Ta O O Gd Gd O Gd O O O O Ta O O O Ta", "tags": "010010110101110000001111100001100101110110010101000011100010001111111111211221122212122212112112111122211112121122222122212122222121121112112111111111111111111111111111", "positions_angstrom": [[6.141, 8.973, 7.581], [0.369, 4.09, 13.31], [9.391, 1.949, 9.341], [10.166, 5.298, 6.535], [1.108, 7.69, 10.03], [6.963, 2.756, 8.693], [8.356, 3.205, 9.455], [2.36, 9.566, 12.515], [1.742, 6.793, 5.763], [4.768, 8.836, 10.724], [8.683, 5.002, 7.141], [8.991, 0.482, 11.398], [0.438, 4.186, 14.962], [10.436, 9.615, 15.136], [5.403, 3.307, 6.736], [3.148, 7.397, 7.94], [1.824, 9.548, 8.264], [3.17, 6.574, 6.535], [3.683, 3.306, 8.713], [4.172, 9.455, 9.33], [6.142, 9.306, 11.338], [10.098, -0.085, 13.741], [10.228, 6.042, 11.527], [2.983, 3.725, 10.188], [5.194, 7.236, 10.502], [0.199, 6.823, 6.285], [8.494, 9.266, 6.857], [4.538, 7.1, 5.807], [6.724, 8.22, 5.286], [3.72, 2.703, 11.18], [2.841, 2.205, 13.652], [7.877, 6.436, 6.92], [0.592, 8.653, 8.851], [1.424, 3.881, 10.767], [10.077, 9.801, 9.334], [9.04, 0.421, 9.805], [0.936, 7.208, 11.557], [6.166, 1.398, 13.519], [7.638, 0.006, 9.095], [7.103, 4.172, 12.057], [6.16, 8.628, 14.278], [3.407, 5.007, 6.787], [8.854, 4.558, 8.714], [1.952, 6.096, 12.24], [5.357, 8.448, 6.224], [3.716, 7.374, 15.861], [4.016, 9.436, 6.566], [5.811, 1.794, 15.041], [8.147, 7.855, 6.075], [7.968, 3.675, 6.456], [6.979, 1.038, 6.748], [7.304, 10.127, 7.569], [3.456, 1.586, 12.291], [5.005, 5.7, 10.149], [7.5, 0.476, 13.509], [4.506, 4.257, 7.702], [0.11, 7.644, 7.687], [5.345, 5.358, 8.616], [6.581, 2.899, 12.944], [3.329, 9.028, 8.014], [9.567, 7.525, 5.307], [6.842, 2.643, 7.084], [8.178, 3.566, 11.017], [8.604, 8.629, 12.647], [3.6, 8.723, 11.884], [8.772, 10.207, 12.789], [3.499, 5.239, 10.386], [2.391, 10.098, 14.056], [5.979, 4.914, 11.158], [0.853, 4.875, 11.978], [1.054, 8.607, 12.367], [0.669, 0.252, 16.07], [10.368, 3.213, 24.59], [3.263, 8.986, 19.286], [1.229, 9.727, 19.777], [10.366, 9.903, 23.064], [5.117, 8.785, 22.777], [6.968, 4.827, 20.739], [5.112, 6.388, 20.48], [5.116, 6.063, 22.578], [5.117, 3.534, 22.768], [6.864, 3.214, 24.587], [3.413, -0.279, 20.948], [8.616, 8.788, 22.772], [5.031, 0.978, 20.496], [6.866, 4.652, 23.058], [10.369, 6.019, 24.53], [10.364, 0.77, 24.541], [5.731, 2.403, 19.304], [1.615, 8.784, 22.773], [7.015, 5.184, 17.133], [0.269, 6.709, 17.499], [1.616, 7.311, 24.161], [4.697, 0.007, 18.696], [3.456, 3.891, 18.909], [8.617, 3.538, 22.775], [8.524, 2.423, 19.124], [0.781, 8.237, 15.261], [3.001, 7.392, 20.5], [5.344, 1.42, 17.118], [5.124, 0.812, 22.58], [8.616, 6.066, 22.575], [3.363, 8.459, 24.592], [6.565, -0.244, 20.844], [6.114, 7.698, 16.971], [9.137, 9.9, 18.725], [7.066, 3.784, 18.745], [1.616, 2.064, 24.166], [8.574, 6.248, 20.439], [5.116, 7.312, 24.164], [6.911, 7.364, 20.673], [2.426, 0.476, 11.675], [10.368, 4.65, 23.058], [3.367, 6.017, 24.533], [1.621, 6.061, 22.575], [10.365, 8.461, 24.588], [3.366, 9.898, 23.063], [10.5, 8.469, 18.716], [6.866, 6.02, 24.532], [6.867, 8.462, 24.59], [8.617, 0.818, 22.58], [1.565, 1.106, 20.39], [1.618, 3.531, 22.771], [10.281, 4.921, 21.023], [3.368, 3.211, 24.588], [3.367, 4.649, 23.058], [8.616, 7.316, 24.16], [5.118, 2.066, 24.162], [3.369, 0.769, 24.533], [10.232, 3.322, 19.623], [1.612, 0.811, 22.583], [10.498, 7.318, 20.33], [3.479, 4.923, 20.87], [6.867, 9.904, 23.065], [8.92, 6.018, 17.035], [0.129, 2.2, 21.126], [5.178, 5.158, 18.812], [8.617, 2.065, 24.167], [1.994, 8.414, 17.812], [0.652, 1.82, 18.636], [6.871, 0.771, 24.54], [1.502, 4.442, 19.191], [8.548, 7.402, 18.593], [1.581, 5.972, 20.542], [8.912, 4.898, 18.861], [6.799, -0.203, 16.979], [7.126, 2.57, 17.025], [6.932, 3.952, 15.177], [5.124, 5.144, 15.373], [4.194, 3.057, 17.318], [2.181, 1.199, 15.172], [3.089, 5.742, 17.582], [4.918, 6.137, 16.883], [8.261, 7.157, 15.572], [1.065, 2.799, 15.53], [6.839, 7.532, 12.516], [9.155, 1.075, 17.439], [9.458, 4.432, 15.684], [6.903, 9.028, 19.066], [4.896, 0.91, 12.656], [1.378, 5.462, 15.33], [3.21, 2.212, 20.088], [3.558, 0.797, 16.266], [7.167, 8.728, 15.78], [7.491, 5.241, 13.183], [4.915, 7.848, 19.107], [8.996, 9.597, 15.892], [1.921, 7.013, 16.32]]}, "run_times": ["melt and quench of 2 cells with the learned potential PET-MAD, 64 runs (168 atoms): 2,312 to 5,656 s each on 4 vCPUs (AMD EPYC, Intel Xeon).", "r²SCAN relaxation in VASP, 128 runs (168 atoms): 1,260 to 5,704 s each on 16 vCPUs (AMD EPYC, Intel Xeon).", "HSE06 single point in VASP, 4 runs (168 atoms): 2,047 to 4,325 s each on 16 vCPUs (AMD EPYC)."]}